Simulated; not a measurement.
{"formula": "Ca2NiAsN", "space_group": "P4/mmm", "property": "band gap", "method": {"name": "HSE06, without phonons or spin–orbit coupling", "program": "dft", "known_error": "In our tests HSE06 left no gap in two magnets that are measured to have one of about 1 eV or more."}, "notes": ["The calculation keeps the crystal's symmetry, so it could miss a gap that needs orbitals or charges to order, or atoms to pair."], "caution": "Some of these results are doubtful; see the notes after them.", "values": {"band_gap_eV": 0.0, "sizes_of_the_largest_moments_within_atomic_spheres_μB": {"Ni": 1.01, "N": 0.27}}, "structure": {"cell": {"a": 5.108, "c": 3.487}, "sites": [["Ca", "2e", 0, 0.5, 0.5], ["Ni", "1a", 0, 0, 0], ["As", "1c", 0.5, 0.5, 0], ["N", "1b", 0, 0, 0.5]], "relaxed_in": "r²SCAN", "starting_structure": "a calculated one from the Alexandria database"}, "ground_state": {"method": "r²SCAN", "program": "dft", "energy_above_hull_meV_per_atom": 73, "band_gap_eV": 0.0, "magnetic_order": "ferromagnetic", "kind_of_order_is_decided_in_this_method": false}, "notes_on_the_results": {"notes": ["Neither spin has a gap at the Fermi level in HSE06.", "The moments change markedly in HSE06: one on Ni is 1.02 μB, against 0.06 μB in r²SCAN.", "HSE06's run for the gap ends with other moments than the ground state's: the net moment per formula unit goes from 0.10 to 1.40 μB and the moment on one Ni goes from 0.06 to 1.01 μB.", "The remaining notes are on the crystal's structure and ground state.", "DFT often gives a metal weak moments that the real one lacks, so this one's may not be real."]}, "run_times": {"this_property": ["HSE06 single point with band energies (5 atoms, 250 k-points, bands at 7 k-points, spin-polarised): 31 s on 16 vCPUs (AMD EPYC).", "PBEsol+U single point (5 atoms, 45 k-points, spin-polarised): 4 s on 4 vCPUs (AMD EPYC).", "HSE06 single point (5 atoms, 250 k-points, spin-polarised): 21 s on 16 vCPUs (AMD EPYC).", "Together these used 14 vCPU-minutes."]}}